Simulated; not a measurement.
{"formula": "Zr2PdBe2", "space_group": "P4/mbm", "property": "relaxed structure and formation energy", "method": {"name": "r²SCAN", "program": "dft", "known_error": "On alloys and other crystals with few anions or none in our tests, it missed measured formation enthalpies by 0.05 eV per atom and volumes by 1.5% on average. Its competing phases and elements may have used any of our builds. Put on one zero, their energies agreed within 0.13 meV per atom in nine of ten, but about one magnetic run in fifty ended in another state."}, "notes": ["A learned potential took the relaxation's first steps, and DFT finished it. No distortion of lower symmetry was looked for, except any that an order of spins or orbitals brings, so the crystal may be unstable against one.", "The hull is built from a list of measured and predicted phases of these elements, in the same method. Most of those were relaxed by a learned potential and then loosely by DFT, which in a few left the potential's cell as it was.", "In our tests the cohesive energies of 22 transition metals missed by 0.4 eV per atom on average, and a compound carries its elements' errors in proportion.", "The states at the Fermi level are averaged over about 0.1 eV.", "The formation energy is relative to ω-Zr (lower in r²SCAN than its usual form), fcc Pd (ferromagnetic in r²SCAN, unlike the real metal; the moments lower that metal by about 10 meV per Pd atom) and hcp Be.", "Our list of phases has no other structure of this formula, so none was compared."], "structure": {"cell": {"a": 6.423, "c": 3.718}, "sites": [["Zr", "4g", 0.1727, 0.6727, 0], ["Pd", "2b", 0, 0, 0.5], ["Be", "4h", 0.3774, 0.8774, 0.5]], "relaxed_in": "r²SCAN", "before_relaxation": {"source": "a calculated one from the Open Quantum Materials Database", "space_group": "P4/mbm", "cell": {"a": 6.42, "c": 3.735}, "sites": [["Zr", "4g", 0.1726, 0.6726, 0], ["Pd", "2b", 0, 0, 0.5], ["Be", "4h", 0.3776, 0.8776, 0.5]]}}, "values": {"formation_energy_eV_per_atom": -0.417, "energy_above_hull_meV_per_atom": 0, "cohesive_energy_eV_per_atom": 5.03, "band_gap_eV": 0.0, "states_at_fermi_level_per_eV_per_atom": 0.63, "unenhanced_sommerfeld_coefficient_mJ_per_K2_per_mol_of_atoms": 1.48, "density_g_per_cm3": 6.64, "volume_Å3_per_atom": 15.34, "magnetic_order": "none", "dimensions_of_bonding": 3, "is_polar": false, "nearest_neighbours_Å": {"Be–Be": 2.23, "Pd–Be": 2.55, "Zr–Be": 2.63}, "neighbours": {"Zr": "6 Be (2 at 2.63 and 4 at 2.68 Å), 4 Pd at 3.02 Å and 5 Zr (1 at 3.14 and 4 at 3.36 Å)", "Pd": "4 Be at 2.55 Å and 8 Zr at 3.02 Å [distorted cuboctahedron]", "Be": "1 Be at 2.23 Å, 2 Pd at 2.55 Å and 6 Zr (2 at 2.63 and 4 at 2.68 Å)"}, "shortest_distances_of_other_pairs_Å": {"Pd–Pd": 3.72}, "lowest_mixture_of_other_formulas": [{"formula": "ZrBe5", "space_group": "P6/mmm", "share_of_atoms": 0.4, "formation_energy_eV_per_atom": -0.262, "structure_is_from": "the Materials Project"}, {"formula": "Zr2Pd", "space_group": "I4/mmm", "share_of_atoms": 0.4, "formation_energy_eV_per_atom": -0.49, "structure_is_from": "the Materials Project"}, {"formula": "ZrPdBe", "space_group": "Pmma", "share_of_atoms": 0.2, "formation_energy_eV_per_atom": -0.554, "structure_is_from": "Alexandria"}], "energy_above_that_mixture_meV_per_atom": -6}, "notes_on_the_results": {"notes": ["The relaxed crystal is itself among the listed phases, one from OQMD.", "No lower state came from starting with parallel or opposed spins."]}, "run_times": {"relaxation_and_ground_state": ["The learned potential PET-MAD, first guess at the structure, which DFT may not use (10 atoms): 11 s on 4 vCPUs (AMD EPYC).", "r²SCAN single point, 10 runs: from 6 s (10 atoms, 192 k-points, light settings) to 33 s (10 atoms, 192 k-points, spin-polarised, light settings) on 4 vCPUs (Intel Xeon), summing to 2.7 min.", "r²SCAN single point (20 atoms, 96 k-points, spin-polarised, light settings): 16 s on 16 vCPUs (Intel Xeon).", "r²SCAN relaxation (10 atoms, 224 k-points, 5 steps): 24 s on 4 vCPUs (Intel Xeon).", "r²SCAN relaxation (10 atoms, 576 k-points, 4 steps): 13 s on 16 vCPUs (Intel Xeon).", "r²SCAN single point with band energies (10 atoms, 300 k-points, bands at 160 k-points): 4 s on 16 vCPUs (AMD EPYC).", "Together these used 22 vCPU-minutes."]}}